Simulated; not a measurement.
{"formula": "RbBiCu2Cl6", "space_group": "R-3", "property": "spin–orbit splittings at the band edges", "method": {"name": "r²SCAN with spin–orbit coupling", "program": "dft", "known_error": "In our tests on 11 semiconductors with no atom heavier than tellurium, r²SCAN's split-off energies were typically 5% under the measured ones (in Carrier and Wei, arXiv:cond-mat/0403409), while its gaps are usually too narrow, and its spin splittings have had only one test against measurement (Sakano et al., arXiv:1205.3005)."}, "notes": ["The bands, and so the gap, were made self-consistent with spin–orbit coupling, with no atom moved.", "The crystal has an inversion, which with time reversal keeps every level twofold, so no band's spins are split.", "Coordinates of k are in the reciprocal axes of the conventional cell.", "The remaining notes are on the crystal's structure and ground state.", "r²SCAN binds monovalent Cu in halides too weakly against divalent Cu and the metal, by 0.3 to 0.5 eV for each Cu atom in our tests against measurement. So it makes the real CuCl, CuBr and CuI unstable, and halides with less Cu too stable.", "r²SCAN+rVV10 puts Cu's and Ag's filled d levels too high, so such a compound's gap is typically 1 to 2 eV too narrow, and can close.", "With spin–orbit coupling a gap in r²SCAN+rVV10 is usually too narrow, so it needn't be nearer the real one than the gap without."], "values": {"r²SCAN_gap_without_the_coupling_eV": 2.33, "r²SCAN_gap_with_the_coupling_eV": 1.47, "valence_top_at": "zone-boundary point k = (0, 0, 1.5)", "conduction_bottom_at": "zone-boundary point k = (0, 0, 1.5)", "valence_spin_splitting_meV": 0, "valence_spin_splitting_coefficient_α_eV_Å": 0, "conduction_spin_splitting_meV": 0, "conduction_spin_splitting_coefficient_α_eV_Å": 0}, "structure": {"cell": {"a": 6.847, "c": 22.061}, "sites": [["Rb", "3a", 0, 0, 0], ["Bi", "3b", 0, 0, 0.5], ["Cu", "6c", 0, 0, 0.2293], ["Cl", "18f", 0.0037, 0.3519, 0.9035]], "relaxed_in": "r²SCAN+rVV10", "starting_structure": "a calculated one from the Alexandria database"}, "ground_state": {"method": "r²SCAN+rVV10", "program": "dft", "energy_above_hull_meV_per_atom": 72, "magnetic_order": "none"}, "notes_on_the_results": {"notes": ["Without the coupling, the conduction edge at the zone-boundary point k = (0, 0, 1.5) has three levels within 643 meV. With it, the second pair of levels there lies 1.60 eV higher than the first, and the third 2.13 eV higher. The closest fit to one threefold level has a split-off energy of 1.78 eV. That doesn't count as a value, since levels so far apart may be unrelated, and fit by chance.", "Without the coupling, the valence edge isn't a threefold level that lies clear of the other bands, so it gets no split-off energy."]}, "run_times": {"this_property": ["r²SCAN single point, 2 runs (10 atoms): 6 s (36 k-points) and 26 s (196 k-points) on 4 vCPUs (Intel Xeon).", "r²SCAN single point with band energies, 2 runs (10 atoms, 36 k-points): 11 s (bands at 26 k-points) and 33 s (bands at 50 k-points) on 4 vCPUs (Intel Xeon).", "r²SCAN+SOC single point with band energies (10 atoms, 36 k-points, with a search for the band edges over many further k-points): 15 s on 16 vCPUs (Intel Xeon).", "Together these used 9.1 vCPU-minutes."]}}